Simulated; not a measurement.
{"material": "amorphous Si₂Ta₂O₉ on monolayer MoS₂", "family": "amorphous insulators on monolayer channels", "design": {"channel": "MoS2", "host": "Si", "guest": "Ta", "share": 0.5, "nitrogen": 0}, "what": "one periodic stack of amorphous Si₂Ta₂O₉ and monolayer MoS₂, with two interfaces", "formula": "Mo12Ta18H8O85S24Si18", "method": "A stack is periodic, with one perfect trigonal prismatic sheet of 12 formula units between the two faces of a film of the insulator. The film was melted and quenched alone by the learned potential PET-MAD, with every mass set to 25 u, and four hydrogens on each face, which extra anions balance (two H₂O in an oxide). Restraints kept it within 21 Å, the anions apart, and each hydrogen on an anion near its face. That potential, with D3's dispersion, laid the sheet on the film and set the stack's height. Then r²SCAN+rVV10 relaxed its atoms for up to about eight steps at Γ, and r²SCAN at one other k-point lined up the sheet and the film's middle by the potentials at their atoms. The insulator's edges are medians over 6 cells of the glass alone, which PET-MAD quenched and r²SCAN relaxed. They are from PBE0 with 1/ε∞ of exact exchange, in one snapshot of PET-MAD's zero-point and 300 K vibrations. The sheet is cut from the 2H crystal, as r²SCAN+rVV10 relaxes that. Its edges are the free sheet's in HSE06, each moved as spin–orbit coupling moves r²SCAN's. The code is our DFT code, but for the crystal, the spin–orbit shifts and the glass's ε∞, which are VASP's.", "check_against_measurements": {"summary": "This method failed its check, against 20 barriers for holes by photoemission on MoS₂ and WS₂ of one or more layers. A change of insulator was 1.31 eV off (root mean square), where 0.5 was allowed and predicting no change gives 1.28. The values were 1.0 eV off, and the worst, one each of TiO₂ and ZnO, 2.5 eV. Three changes of channel on silica were 0.95 eV off, against 0.57. Six conduction edges by internal photoemission were from 0.4 eV too low to 1.4 eV too high. These figures are from before hydrogen was tethered to the anions in the melt. The channel's gap, which the barrier for electrons subtracts, is unchecked, as are the density, the permittivity and the bonds.", "properties": {}}, "caveats": ["The barriers rest on the dipoles of the film's faces, which the potential and the assumed amount of hydrogen set, and the standard errors leave that out. The potential feels no long-range field, and nothing keeps a film unpolarised. So a stack's barriers are for the film's middle, between faces whose own can differ by 2 eV. An insulator that is grown on a sheet may meet it quite differently, and its screening of the sheet's gap isn't included.", "A stack has a gap if r²SCAN gives it over 0.3 eV at its one k-point. The others are averaged in, and the mean is unsound if they are the majority.", "By our own rule, a cell is partly crystallised if its cations' strongest Bragg peak is over half a perfect crystal's. Glassy ones have 0.15 to 0.4 of it, and some lie between.", "The hybrid's gaps of these glasses can miss those of real films by about 2 eV either way. Silica's is 9.9 eV against a measured 8.9 (Afanas'ev and Stesmans, 2000).", "The quick quench leaves defects in some films, such as molecules of water, or silicon with under four anions."], "against_photoemission": "This very pair wasn't compared. In the check's SiO₂ on monolayer MoS₂, the insulator's conduction edge over the channel's valence edge is 1.41 eV above one group's measured value. In the check's SiO₂ on multilayer MoS₂, the insulator's conduction edge over the channel's valence edge is 0.97 eV above one group's measured value. This design may miss by another amount.", "this_stack": {"electron_barrier_ev": 1.101, "hole_barrier_ev": 3.568, "r2scan_gap_at_one_k_point_ev": 2.111}, "mean_of_all_stacks": {"electron_barrier_ev": 1.245, "hole_barrier_ev": 3.424, "percent_with_a_gap": 100.0}, "partly_crystallised": false, "strongest_bragg_peak_of_the_cations": 0.287, "closest_pair_across_without_hydrogen": {"atoms": "S–O", "angstrom": 2.92}, "hydrogens_on_no_anion": 0, "oxygens_with_two_or_more_hydrogens": 0, "silicons_with_under_four_anions": 1, "quench_ps": 14.1, "structure_from_learned_potential": {"lattice_angstrom": [[11.0, 0.0, 0.0], [-5.5, 9.526, 0.0], [0.0, 0.0, 26.05]], "sites_fractional": [["Mo", 0.1815, 0.6683, 0.0625], ["S", 0.8476, 0.3358, 0.0021], ["S", 0.8465, 0.3345, 0.1214], ["Mo", 0.3477, 0.0017, 0.0614], ["S", 0.0157, 0.6689, 0.0033], ["S", 0.0137, 0.6687, 0.122], ["Mo", 0.1805, 0.168, 0.0618], ["S", 0.8476, 0.835, 0.0019], ["S", 0.8466, 0.8357, 0.1212], ["Mo", 0.3475, 0.502, 0.0615], ["S", 0.0141, 0.1686, 0.0021], ["S", 0.0129, 0.1679, 0.1212], ["Mo", 0.5146, 0.8359, 0.0614], ["S", 0.1809, 0.5018, 0.0024], ["S", 0.1808, 0.501, 0.1219], ["Mo", 0.5143, 0.3346, 0.0613], ["S", 0.1803, 0.0013, 0.002], ["S", 0.1812, 0.0021, 0.1214], ["Mo", 0.6803, 0.669, 0.0614], ["S", 0.3469, 0.3341, 0.0023], ["S", 0.3492, 0.3364, 0.1205], ["Mo", 0.8466, 0.0015, 0.0614], ["S", 0.5132, 0.6685, 0.0018], ["S", 0.5143, 0.6696, 0.1212], ["Mo", 0.6807, 0.1679, 0.0614], ["S", 0.3468, 0.8343, 0.002], ["S", 0.3495, 0.8372, 0.1212], ["Mo", 0.8473, 0.5016, 0.062], ["S", 0.514, 0.1679, 0.0016], ["S", 0.5146, 0.1683, 0.1211], ["Mo", 0.0139, 0.8351, 0.062], ["S", 0.6802, 0.5017, 0.0023], ["S", 0.6804, 0.5027, 0.1212], ["Mo", 0.0138, 0.335, 0.0618], ["S", 0.6808, 0.0018, 0.0017], ["S", 0.6808, 0.0022, 0.121], ["Ta", 0.3297, 0.2324, 0.2764], ["Ta", 0.7856, 0.6752, 0.853], ["O", 0.3152, 0.5926, 0.4812], ["Ta", 0.6699, 0.9609, 0.4782], ["Ta", 0.4902, 0.0833, 0.3676], ["Si", 0.8817, 0.495, 0.2863], ["O", 0.112, 0.3485, 0.5736], ["O", 0.2706, 0.4987, 0.3856], ["O", 0.6348, 0.6579, 0.8929], ["O", 0.2512, 0.3261, 0.4588], ["O", 0.7225, 0.4297, 0.6142], ["O", 0.0924, 0.1628, 0.6515], ["O", 0.307, 0.045, 0.2439], ["O", 0.0501, 0.6349, 0.7209], ["O", 0.4481, 0.1938, 0.3272], ["Ta", 0.2366, 0.3392, 0.6261], ["Ta", 0.13, 0.5168, 0.7278], ["O", 0.0246, 0.338, 0.4809], ["O", 0.0753, 0.0714, 0.5129], ["Ta", 0.939, 0.0039, 0.6817], ["O", 0.7957, 0.2965, 0.7536], ["O", 0.3773, 0.4652, 0.7947], ["O", 0.974, 0.6547, 0.6044], ["O", 0.3193, 0.2062, 0.7505], ["O", 0.8743, 0.721, 0.7771], ["Ta", 0.4986, 0.1257, 0.4864], ["Si", 0.2178, 0.6618, 0.4877], ["O", 0.5927, 0.4434, 0.7376], ["O", 0.8741, 0.6244, 0.3143], ["Si", 0.0221, 0.3912, 0.5388], ["Ta", 0.0766, 0.7993, 0.7584], ["Ta", 0.6791, 0.2586, 0.5844], ["O", 0.2677, 0.7799, 0.2391], ["O", 0.3094, 0.6677, 0.7207], ["O", 0.6262, 0.0791, 0.5287], ["O", 0.093, 0.5673, 0.5315], ["Ta", 0.1611, 0.7686, 0.5815], ["O", 0.2651, 0.9082, 0.7282], ["Si", 0.8525, 0.2475, 0.7044], ["O", 0.9076, 0.8919, 0.3309], ["O", 0.6322, 0.8222, 0.4271], ["O", 0.3013, 0.9434, 0.3911], ["O", 0.1247, 0.7196, 0.8168], ["O", 0.8721, 0.3725, 0.3247], ["O", 0.5221, 0.143, 0.7242], ["O", 0.1803, 0.7208, 0.3339], ["O", 0.7264, 0.1838, 0.66], ["Si", 0.1893, 0.6499, 0.2808], ["Ta", 0.4483, 0.5773, 0.8549], ["Si", 0.1691, 0.7866, 0.3881], ["Si", 0.809, 0.203, 0.3157], ["O", 0.7057, 0.8634, 0.53], ["O", 0.1118, 0.4847, 0.7981], ["O", 0.2773, 0.765, 0.6278], ["O", 0.7531, 0.6745, 0.5781], ["O", 0.3635, 0.4419, 0.8988], ["O", 0.4951, 0.3403, 0.2337], ["Si", 0.3585, 0.5319, 0.3318], ["O", 0.0344, 0.5541, 0.2585], ["O", 0.0457, 0.0994, 0.4004], ["O", 0.1635, 0.9682, 0.8046], ["Si", 0.725, 0.8056, 0.5852], ["O", 0.5823, 0.7632, 0.6146], ["O", 0.3633, 0.3951, 0.3144], ["Ta", 0.4302, 0.7154, 0.661], ["Si", 0.8096, 0.6007, 0.6187], ["Ta", 0.3492, 0.0513, 0.7782], ["O", 0.8575, 0.9291, 0.6163], ["O", 0.5276, 0.2181, 0.4248], ["O", 0.985, 0.3852, 0.6809], ["Si", 0.0019, 0.0623, 0.3395], ["Si", 0.2103, 0.0854, 0.5465], ["Ta", 0.3824, 0.387, 0.7305], ["O", 0.7609, 0.862, 0.7162], ["O", 0.7457, 0.6773, 0.3884], ["O", 0.7668, 0.4258, 0.2412], ["O", 0.5931, 0.2907, 0.5278], ["O", 0.6335, 0.6605, 0.8019], ["Si", 0.5507, 0.0762, 0.6737], ["O", 0.6803, 0.1302, 0.3568], ["O", 0.0225, 0.7865, 0.3905], ["O", 0.5001, 0.5472, 0.4349], ["O", 0.5169, 0.6602, 0.3445], ["O", 0.5116, 0.2172, 0.818], ["O", 0.0822, 0.555, 0.8959], ["O", 0.7581, 0.1642, 0.2565], ["O", 0.9177, 0.1449, 0.3258], ["O", 0.4031, 0.3654, 0.657], ["Si", 0.3336, 0.4886, 0.441], ["O", 0.4524, 0.9573, 0.3056], ["O", 0.5132, 0.6206, 0.7042], ["O", 0.8928, 0.1301, 0.7184], ["O", 0.3323, 0.6631, 0.8528], ["O", 0.5238, 0.9892, 0.4434], ["O", 0.8655, 0.3249, 0.561], ["O", 0.2796, 0.806, 0.5206], ["Si", 0.6025, 0.6795, 0.3981], ["O", 0.1467, 0.1176, 0.3092], ["O", 0.8465, 0.0886, 0.4602], ["O", 0.3151, 0.5467, 0.625], ["O", 0.2786, 0.2321, 0.575], ["O", 0.029, 0.9155, 0.7083], ["Si", 0.3467, 0.9352, 0.2617], ["O", 0.9217, 0.8617, 0.8662], ["O", 0.5172, 0.9179, 0.6773], ["Si", 0.167, 0.6123, 0.8426], ["O", 0.8623, 0.608, 0.9065], ["O", 0.3158, 0.0774, 0.5039], ["O", 0.7921, 0.6422, 0.6758], ["O", 0.4137, 0.9521, 0.8196], ["O", 0.163, 0.6832, 0.4337], ["O", 0.1659, 0.9432, 0.5808], ["O", 0.2155, 0.3908, 0.7064], ["O", 0.5088, 0.1199, 0.6188], ["O", 0.7438, 0.4814, 0.8247], ["Ta", 0.6557, 0.3405, 0.7777], ["Ta", 0.6992, 0.679, 0.7321], ["O", 0.2805, 0.5742, 0.2885], ["Ta", 0.057, 0.1843, 0.4633], ["O", 0.2269, 0.2512, 0.2207], ["Si", 0.8873, 0.7447, 0.3543], ["H", 0.6682, 0.4037, 0.243], ["H", 0.7463, 0.2353, 0.2387], ["H", 0.1261, 0.2033, 0.2205], ["H", 0.4854, 0.3699, 0.1999], ["H", 0.8085, 0.5075, 0.9106], ["H", 0.0111, 0.5823, 0.9005], ["H", 0.4788, 0.9939, 0.8474], ["H", 0.013, 0.9171, 0.8498]]}, "structure_after_r2scan": {"lattice_angstrom": [[11.0, 0.0, 0.0], [-5.5, 9.526, 0.0], [0.0, 0.0, 26.05]], "sites_fractional": [["Mo", 0.1882, 0.6669, 0.0643], ["S", 0.8551, 0.3346, 0.0036], ["S", 0.8546, 0.3336, 0.1235], ["Mo", 0.3542, 0.0007, 0.0633], ["S", 0.0229, 0.6675, 0.0045], ["S", 0.0211, 0.6674, 0.1241], ["Mo", 0.1879, 0.1669, 0.0634], ["S", 0.8544, 0.8334, 0.0033], ["S", 0.8537, 0.8334, 0.1234], ["Mo", 0.3547, 0.5007, 0.0634], ["S", 0.0214, 0.1675, 0.0034], ["S", 0.0204, 0.1664, 0.1234], ["Mo", 0.5215, 0.8343, 0.0634], ["S", 0.1885, 0.5009, 0.0038], ["S", 0.1883, 0.4999, 0.124], ["Mo", 0.5215, 0.3333, 0.0634], ["S", 0.1872, 0.0001, 0.0033], ["S", 0.1874, 0.0005, 0.1232], ["Mo", 0.6873, 0.6673, 0.0632], ["S", 0.3549, 0.3334, 0.0035], ["S", 0.3559, 0.3345, 0.1223], ["Mo", 0.8542, 0.0001, 0.0633], ["S", 0.5202, 0.6672, 0.0034], ["S", 0.5212, 0.6675, 0.1234], ["Mo", 0.6881, 0.1671, 0.0634], ["S", 0.3536, 0.8331, 0.0036], ["S", 0.3561, 0.8357, 0.1232], ["Mo", 0.8548, 0.5008, 0.0639], ["S", 0.5213, 0.1668, 0.0033], ["S", 0.5214, 0.1665, 0.1235], ["Mo", 0.0209, 0.8336, 0.0636], ["S", 0.6872, 0.4998, 0.004], ["S", 0.6876, 0.5012, 0.1234], ["Mo", 0.0217, 0.3343, 0.0636], ["S", 0.6879, 0.0005, 0.0032], ["S", 0.688, 0.0005, 0.1234], ["Ta", 0.3275, 0.2373, 0.2751], ["Ta", 0.7799, 0.6729, 0.8531], ["O", 0.3169, 0.5971, 0.4802], ["Ta", 0.6694, 0.9602, 0.4787], ["Ta", 0.4884, 0.0868, 0.3662], ["Si", 0.883, 0.4976, 0.2859], ["O", 0.1119, 0.3469, 0.57], ["O", 0.2718, 0.5002, 0.3847], ["O", 0.6256, 0.648, 0.8925], ["O", 0.2525, 0.3303, 0.4594], ["O", 0.7206, 0.4284, 0.613], ["O", 0.0834, 0.1628, 0.6504], ["O", 0.305, 0.0504, 0.2434], ["O", 0.0456, 0.6337, 0.7211], ["O", 0.445, 0.197, 0.3274], ["Ta", 0.2302, 0.3374, 0.626], ["Ta", 0.1258, 0.5161, 0.7272], ["O", 0.0251, 0.3457, 0.4782], ["O", 0.0731, 0.0717, 0.5123], ["Ta", 0.9318, 0.0023, 0.682], ["O", 0.7956, 0.3016, 0.7514], ["O", 0.3735, 0.4589, 0.7947], ["O", 0.9712, 0.6538, 0.6041], ["O", 0.3176, 0.2035, 0.7482], ["O", 0.8698, 0.7186, 0.7762], ["Ta", 0.4937, 0.1207, 0.4863], ["Si", 0.2201, 0.6664, 0.488], ["O", 0.5894, 0.442, 0.7368], ["O", 0.8806, 0.6314, 0.3126], ["Si", 0.0216, 0.3938, 0.5369], ["Ta", 0.0741, 0.7995, 0.7591], ["Ta", 0.6771, 0.257, 0.5827], ["O", 0.264, 0.7841, 0.2396], ["O", 0.3063, 0.6661, 0.722], ["O", 0.6255, 0.0801, 0.5292], ["O", 0.0947, 0.5704, 0.5315], ["Ta", 0.1595, 0.7677, 0.582], ["O", 0.2578, 0.9061, 0.7264], ["Si", 0.8509, 0.2481, 0.7032], ["O", 0.9077, 0.896, 0.3313], ["O", 0.6436, 0.8288, 0.4259], ["O", 0.3016, 0.9452, 0.3904], ["O", 0.1196, 0.7176, 0.8171], ["O", 0.8719, 0.3751, 0.3251], ["O", 0.5204, 0.1409, 0.7228], ["O", 0.1793, 0.7182, 0.335], ["O", 0.7253, 0.1815, 0.6587], ["Si", 0.1895, 0.6529, 0.2807], ["Ta", 0.4403, 0.5709, 0.8555], ["Si", 0.1685, 0.7883, 0.3879], ["Si", 0.8075, 0.2056, 0.3156], ["O", 0.6996, 0.8594, 0.5303], ["O", 0.1067, 0.4831, 0.7972], ["O", 0.2747, 0.7648, 0.6288], ["O", 0.7497, 0.6717, 0.5768], ["O", 0.349, 0.4353, 0.8982], ["O", 0.4989, 0.3413, 0.2343], ["Si", 0.3611, 0.5374, 0.3309], ["O", 0.0353, 0.5537, 0.2585], ["O", 0.042, 0.1058, 0.4006], ["O", 0.1638, 0.9673, 0.8045], ["Si", 0.7198, 0.8013, 0.5853], ["O", 0.5755, 0.7549, 0.6144], ["O", 0.3691, 0.403, 0.3126], ["Ta", 0.4267, 0.7124, 0.662], ["Si", 0.807, 0.5993, 0.6177], ["Ta", 0.3479, 0.0509, 0.7765], ["O", 0.8511, 0.9258, 0.6165], ["O", 0.527, 0.2157, 0.4253], ["O", 0.9838, 0.384, 0.6787], ["Si", 0.0018, 0.0665, 0.3394], ["Si", 0.2062, 0.084, 0.5463], ["Ta", 0.379, 0.386, 0.7299], ["O", 0.7528, 0.8593, 0.7155], ["O", 0.7446, 0.6745, 0.386], ["O", 0.767, 0.4268, 0.2416], ["O", 0.5895, 0.2884, 0.5268], ["O", 0.6287, 0.658, 0.8014], ["Si", 0.5498, 0.075, 0.6722], ["O", 0.6793, 0.1317, 0.3571], ["O", 0.0232, 0.7905, 0.39], ["O", 0.5021, 0.5527, 0.4345], ["O", 0.5178, 0.667, 0.3446], ["O", 0.5074, 0.216, 0.8164], ["O", 0.0768, 0.5498, 0.8954], ["O", 0.7521, 0.1661, 0.2569], ["O", 0.9164, 0.1469, 0.3244], ["O", 0.3985, 0.3665, 0.6559], ["Si", 0.3351, 0.4919, 0.4403], ["O", 0.4511, 0.9622, 0.3042], ["O", 0.5078, 0.6171, 0.7045], ["O", 0.8883, 0.1297, 0.7192], ["O", 0.3279, 0.6606, 0.8517], ["O", 0.5212, 0.9846, 0.4444], ["O", 0.8655, 0.3269, 0.5597], ["O", 0.2833, 0.8092, 0.5218], ["Si", 0.6055, 0.6833, 0.3972], ["O", 0.1498, 0.1211, 0.3116], ["O", 0.8468, 0.0928, 0.4642], ["O", 0.3051, 0.5454, 0.6261], ["O", 0.2745, 0.2297, 0.5756], ["O", 0.0237, 0.9182, 0.7099], ["Si", 0.3458, 0.9407, 0.2601], ["O", 0.9115, 0.8616, 0.8644], ["O", 0.5158, 0.9164, 0.6764], ["Si", 0.162, 0.609, 0.8425], ["O", 0.8616, 0.6107, 0.9061], ["O", 0.3119, 0.0771, 0.5037], ["O", 0.7873, 0.6413, 0.6745], ["O", 0.4134, 0.9488, 0.8155], ["O", 0.1622, 0.6885, 0.4348], ["O", 0.1609, 0.9414, 0.5801], ["O", 0.2109, 0.3875, 0.7066], ["O", 0.5067, 0.1183, 0.6178], ["O", 0.7392, 0.4807, 0.8242], ["Ta", 0.6533, 0.3406, 0.7772], ["Ta", 0.697, 0.6774, 0.7322], ["O", 0.2843, 0.5809, 0.2876], ["Ta", 0.0573, 0.1894, 0.4639], ["O", 0.2226, 0.2558, 0.2229], ["Si", 0.8885, 0.7479, 0.3532], ["H", 0.668, 0.4045, 0.2427], ["H", 0.7417, 0.2377, 0.239], ["H", 0.1377, 0.2113, 0.2023], ["H", 0.4968, 0.3707, 0.1996], ["H", 0.806, 0.513, 0.9154], ["H", 0.0082, 0.58, 0.9011], ["H", 0.4792, 0.98, 0.8433], ["H", 0.0052, 0.922, 0.8506]]}, "definitions": "The barrier for holes is the channel's valence edge less the insulator's, and that for electrons is the insulator's conduction edge less the channel's. By our own rule, the glass's valence edge passes over one filled level for every 20 anions, which in oxides usually puts it 0.2 to 0.7 eV under the highest, and with nitrogen can put it further. Its conduction edge passes over up to as many empty levels that are spread over fewer than ten atoms.", "run_times": ["r²SCAN and HSE06 on the channel in our DFT code, 2 runs (3 to 12 atoms): 8 to 30 s each on 16 vCPUs (AMD EPYC, Intel Xeon).", "melt, quench and vibrations of the glass with PET-MAD, 6 runs (104 atoms): 1,718 to 2,191 s each on 4 vCPUs (AMD EPYC).", "r²SCAN relaxation of the glass in our DFT code, 6 runs (104 atoms): 182 to 539 s each on 16 vCPUs (AMD EPYC, Intel Xeon).", "levels of the glass in our DFT code, once with HSE06 and twice with dielectric-dependent PBE0, 6 runs (104 atoms): 229 to 577 s each on 16 vCPUs (AMD EPYC, Intel Xeon).", "melt and quench of the film with PET-MAD, 16 runs (129 atoms): 818 to 2,150 s each on 4 vCPUs (AMD EPYC, Intel Xeon).", "relaxation of the sheet on the film with PET-MAD and D3, 16 runs (165 atoms): 249 to 779 s each on 4 vCPUs (AMD EPYC, Intel Xeon).", "r²SCAN+rVV10 relaxation of the stack in our DFT code, 16 runs (165 atoms): 58 to 163 s each on 16 vCPUs (AMD EPYC, Intel Xeon)."]}